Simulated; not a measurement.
{"formula": "CsC2AsH6Se2", "space_group": "C2/c", "property": "elastic stiffness", "method": {"name": "r²SCAN, from the stresses under strains of about 1% with the atoms relaxed, at 0 K", "program": "dft", "known_error": "In our tests of r²SCAN on semiconductors and insulators without moments, the bulk modulus was typically 6% from the measured one (167 crystals), and the shear modulus 4%, mostly too high (57)."}, "notes": ["The constants are the independent ones, in Voigt's notation, with x along a and y in the plane of a and b.", "The remaining notes are on the crystal's structure and ground state.", "The gap in r²SCAN is typically 20 to 30% too narrow, by our tests."], "caution": "Some of these results are doubtful; see the notes after them.", "values": {"bulk_modulus_GPa": null, "shear_modulus_GPa": null, "young_modulus_GPa": null, "poisson_ratio": null, "elastically_stable": false, "elastic_constants_GPa": {"C11": 18.0, "C12": 11.2, "C13": 3.5, "C22": 15.8, "C23": 4.5, "C33": 14.8, "C44": 2.4, "C55": 3.6, "C66": 3.4, "C15": -1.5, "C25": -1.1, "C35": -1.2, "C46": -3.6}, "density_g_per_cm3": 2.96}, "structure": {"cell": {"a": 9.955, "b": 10.143, "c": 9.826, "beta": 116.33}, "sites": [["Cs", "4e", 0, 0.1084, 0.25], ["C", "8f", 0.1338, 0.4451, 0.9064], ["As", "4e", 0, 0.6729, 0.25], ["H", "8f", 0.0676, 0.4812, 0.4304], ["H", "8f", 0.1996, 0.3876, 1.0081], ["H", "8f", 0.2058, 0.4925, 0.8636], ["Se", "8f", 0.137, 0.2102, 0.6574]], "relaxed_in": "r²SCAN", "starting_structure": "a measured one from the Crystallography Open Database"}, "ground_state": {"method": "r²SCAN", "program": "dft", "energy_above_hull_meV_per_atom": 70, "magnetic_order": "none"}, "notes_on_the_results": {"notes": ["The crystal is mechanically unstable, and has no moduli: a strain in the proportions ε₄ = 1, ε₆ = 0.9 lowers its energy. That strain's stiffness is so near zero that a small error could reverse this."]}, "run_times": {"this_property": ["r²SCAN relaxation in a fixed cell for the elastic constants, 5 runs (24 atoms, 45 k-points): from 17 s (3 steps) to 96 s (7 steps) on 4 vCPUs, summing to 4.6 min.", "r²SCAN relaxation in a fixed cell for the elastic constants, 4 runs (24 atoms, 45 k-points): from 27 s (7 steps) to 39 s (8 steps) on 16 vCPUs, summing to 2.2 min.", "Together these used 54 vCPU-minutes."]}}